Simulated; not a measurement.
{"formula": "La6Ge2PS3", "space_group": "C2/m", "property": "pair of antisites", "of": {"defect": "Ge and La on each other's sites", "charge": 0}, "method": {"name": "r²SCAN+rVV10 supercell, relaxed in a fixed cell", "program": "dft", "known_error": "It wasn't checked against measurement; in our tests larger cells changed it by up to 0.52 eV, and may change it by more where the two atoms aren't neighbours or leave their sites."}, "notes": ["Two nearby atoms of unlike elements, from among Ge and La, were exchanged in a supercell of 48 atoms that repeats every 11.3 Å, and all atoms were relaxed in the fixed cell.", "An element's sites are numbered in the order in which the structure lists them."], "structure": {"cell": {"a": 18.607, "b": 4.292, "c": 8.521, "beta": 102.71}, "sites": [["La", "4i", 0.1654, 0, 0.0826], ["La", "4i", 0.1665, 0, 0.5828], ["La", "4i", 0.4993, 0, 0.754], ["Ge", "4i", 0.3345, 0, 0.6694], ["P", "2a", 0, 0, 0], ["S", "2c", 0, 0, 0.5], ["S", "4i", 0.3341, 0, 0.1664]], "relaxed_in": "r²SCAN+rVV10", "starting_structure": "a calculated one from the Alexandria database"}, "values": {"energy_to_exchange_two_nearby_atoms_eV": 7.25}, "ground_state": {"method": "r²SCAN+rVV10", "program": "dft", "energy_above_hull_meV_per_atom": 17, "magnetic_order": "none"}, "notes_on_the_results": {"notes": ["The cheapest pair that stays exchanged is Ge–La3 (2.99 Å), whose exchange takes 7.25 eV.", "The mean distance to the atoms that were nearest to each site goes from 3.02 to 3.32 Å with La on Ge's site (5 La and 1 Ge, which end at 2.90 to 3.80 Å) and from 3.02 to 3.42 Å with Ge on La3's site (1 La, 2 P and 3 S, which end at 2.45 to 4.14 Å). Those atoms are each site's nearest before the swap, and needn't be so afterwards. The distances that shorten by 0.4 Å or more, to under 3.6 Å, are 2 Ge–La from 4.34 to 3.20 Å, 2 Ge–La from 4.22 to 3.25 Å, 1 La–S from 4.29 to 3.16 Å, 1 Ge–La from 4.19 to 3.52 Å and 2 Ge–P from 3.00 to 2.46 Å. In all, 1 Ge and 1 La move by 1.2 to 1.3 Å.", "One La lies 6.8 Å away, about as far as the supercell reaches, yet its bond to one S, which is 4.3 Å from the defect, goes from 3.02 to 3.16 Å. So the distortion may be that of the defect and its copies together, and a lone one's may differ. A learned potential (PET-OMat) finds that Ge–La3 (2.99 Å) goes back, so DFT started that pair from the undistorted crystal. Also relaxed: Ge–La2 (5.26 Å) from a pushed guess, 0.09 eV higher; Ge–La2 (5.26 Å) from its first guess, 0.13 eV higher; Ge–La1 (5.29 Å) from its first guess, 0.23 eV higher; Ge–La1 (5.21 Å) from its first guess, 0.29 eV higher; Ge–La1 (5.29 Å) from a pushed guess, 0.36 eV higher; Ge–La1 (5.21 Å) from a pushed guess, 0.37 eV higher; Ge–La3 (5.20 Å), 0.66 eV higher; Ge–La3 (5.24 Å) from a pushed guess, 0.73 eV higher; Ge–La3 (5.24 Å) from its first guess, 0.76 eV higher. Part of that comparison is only on the relaxation's coarser k-points. Ge–La2 (3.03 Å), Ge–La2 (3.05 Å) and Ge–La1 (3.01 Å) don't count, since on relaxing one of the two atoms goes back to its own site. But the exchange of Ge–La2 (3.03 Å) then leaves another defect, with an atom of Ge 2.5 Å from the nearest Ge site. That takes only about 3.4 eV, on the relaxation's k-points and with no further check, so the crystal may disorder more easily than its swap suggests. A further pair was relaxed only with that potential, which can't rule out Ge–La3 (5.23 Å)."]}, "run_times": {"this_property": ["The learned potential PET-OMat, relaxations of a supercell with an antisite pair, 2 runs (48 atoms): 34 s (4 defect positions) and 64 s (6 defect positions) on 16 vCPUs (AMD EPYC).", "r²SCAN+rVV10 relaxation in a fixed cell, 15 runs (48 atoms, 18 k-points): from 56 s (4 steps) to 6.9 min (19 steps) on 16 vCPUs, summing to 39 min.", "r²SCAN+rVV10 single point, 5 runs: from 42 s (12 atoms, 480 k-points) to 12 min (48 atoms, 120 k-points) on 16 vCPUs, summing to 40 min.", "r²SCAN+rVV10 single point (12 atoms, 72 k-points): 40 s on 4 vCPUs (Intel Xeon).", "Together these used 22 vCPU-hours.", "Its runs, timed or not, include those on the perfect crystal."]}}